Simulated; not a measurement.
{"step": "CHNH2* → NH2* + CH*", "face": "NiSi(010)", "about": "Part of a network of reactions for the thermal atomic layer deposition of NiSi on itself. The slab was cut from the crystal at rev-vdW-DF2's lattice (a = 5.156, b = 3.364, c = 5.600 Å), and is 6.7 Å thick, with its lowest 40% of atoms held and Ni and Si outermost. In rev-vdW-DF2 its surface energy is 16% above that of the lowest face that was tried, (111), at chemical potentials midway between those of the film's equilibria with its two neighbouring solids. In rev-vdW-DF2's tests of this slab with Cl, CO and an adatom, a finer k-mesh than the energies' moved an energy of adsorption by up to 0.01 eV (0.9%), a wider cell (where the site was the same) by 0.05 eV (3.9%), and more held layers by 0.03 eV (2.3%), where the percentages are of those energies' mean size. Large adsorbates in the wide cell also shift the top atoms sideways, by up to 0.5 Å, which those tests don't cover. ", "method": "Plane-wave PAW DFT in our DFT code. rev-vdW-DF2 made the structures and vibrations, from starts that learned potentials proposed, and r²SCAN+rVV10, optB88-vdW and RPBE are single points on those structures. optB88-vdW is close kin to rev-vdW-DF2, so their agreement shows little, and RPBE has no dispersion, so it binds large fragments too weakly. A star marks what is adsorbed. Each fragment is alone in its cell on a clean face, where a film that grows is crowded and rough. Energies are electronic, with no zero-point energy unless they say so. The slab is Ni40Si40, with its lowest 32 atoms held, in a cell of 1.16 nm² by 22.5 Å, with a dipole correction. Its k-mesh is 2×2 shifted for structures and 3×3 shifted for energies, which are extrapolated from a Gaussian smearing of 0.2 eV. Each energy had a search for lower electronic states. rev-vdW-DF2's also tested for a magnet, and the other methods have spin only where it found one. Wavenumbers are with the slab held still, so by the reduced mass the stretch of a bond to one of its atoms is too low, by up to about half where that atom is much the lighter. Reactants and products are each at their lowest found, and apart, from runs that aren't among those timed here. Atoms count as bonded within 1.22 times the sum of their covalent radii plus 0.1 Å, and hollows of different stacking aren't told apart.", "search": "The learned potential PET-MAD began 18 scans and 40 guesses with the bonds half made, and refined the lowest, which it also tried at 24 other places. Another learned potential climbed from 32 copies of the lowest tops. DFT tried 4 of the lowest paths, and a lower one may exist. Moves between sites and conformers are taken to be faster than the step. One calculator jumped between all these structures, which is the likely cause of any warning on its trajectory's energy.", "known_errors": ["Against 15 barriers of small molecules on Ru, Rh, Ir and NiAl, derived from measurements (three are those of functionals that match molecular beams, one of them RPBE), the mean absolute error was 0.41 eV (46% of the mean size) in rev-vdW-DF2, 0.50 (55%) in r²SCAN+rVV10, 0.35 (39%) in optB88-vdW and 0.16 (18%) in RPBE. On average rev-vdW-DF2 put the 7 from the gas 0.56 eV (77%) too low, the 5 splittings on the surface 0.29 eV (31%) too low and the 3 recombinations 0.28 eV (22%) too high. In rev-vdW-DF2, 29 differences between them of over 0.2 eV (0.87 on average) were 58% off, and 86% had the right sign. So rev-vdW-DF2 missed our pass mark (0.2 eV and 25%, with differences under 50% off and 85% right in sign). RPBE met it. Trends between faces are barely tested. No measured case had a halogen, a precursor or a large ligand, or was on Mo or a silicide.", "A random 162 steps were searched again on PET-MAD alone, about three times as hard and from another seed. In rev-vdW-DF2 its top was over 0.1 eV lower (about 14% of a typical barrier) in 24, and that much higher in 11. Only 10 of the lower ones were converged saddles that lead to the products, and those were at most 0.5 eV lower.", "As a test of the program alone, VASP made r²SCAN+rVV10 single points on the same structures for 1099 steps of smaller fragments without spin. Its barriers differed from our DFT code's by a mean 0.004 eV (0.6% of their mean size), and by at most 0.03."], "outcome": "The top is a saddle that was converged on DFT's forces, with a negative curvature along its mode. DFT relaxations from its two sides gave the structures before and after it. Those could stop at 0.05 eV/Å, so either may be a shelf and no true minimum.", "top_above_the_reactants_eV": {"rev-vdW-DF2": 0.97, "r²SCAN+rVV10": 0.99, "optB88-vdW": 0.94, "RPBE": 0.98, "range": "0.05 eV, 5% of their mean size (0.05 eV without RPBE)"}, "reaction_energy_eV": {"rev-vdW-DF2": -0.5, "r²SCAN+rVV10": -0.61, "optB88-vdW": -0.54, "RPBE": -0.48, "range": "0.13 eV, 24% of their mean size (0.11 eV without RPBE)", "signs": "agree"}, "rates": {"about": "By transition-state theory, at kT/h over the highest in free energy of the top and the two sides, with no tunnelling, diffusion or count of equivalent paths. Where two fragments meet, a constant is per site, and is to be multiplied by both coverages. The adsorbate's atoms vibrate harmonically on a rigid slab, with imaginary modes and those under 50 cm⁻¹ raised to that, which understates the entropy of what is loosely bound.", "°C": [200, 300, 400], "forward": {"rev-vdW-DF2_zero_point_change_to_the_top_eV": -0.13, "rev-vdW-DF2_prefactor_over_the_top_at_300_°C_per_s": "2.1e+13", "log10_rate_constant_per_s": {"rev-vdW-DF2": [4.3, 6.0, 7.1], "r²SCAN+rVV10": [4.0, 5.7, 6.9], "optB88-vdW": [4.6, 6.2, 7.4], "RPBE": [4.1, 5.8, 7.0], "range": [0.6, 0.5, 0.5], "range_without_RPBE": [0.6, 0.5, 0.5]}}, "backward": {"rev-vdW-DF2_zero_point_change_to_the_top_eV": -0.04, "rev-vdW-DF2_prefactor_over_the_top_at_300_°C_per_s": "9.3e+12", "log10_rate_constant_per_s": {"rev-vdW-DF2": [-2.3, 0.4, 2.3], "r²SCAN+rVV10": [-3.8, -0.8, 1.3], "optB88-vdW": [-2.4, 0.3, 2.2], "RPBE": [-2.3, 0.4, 2.3], "range": [1.5, 1.2, 1.0], "range_without_RPBE": [1.5, 1.2, 1.0]}}}, "in_rev-vdW-DF2": {"apart": {"CHNH2*": "C to 2 Si; N to 1 Ni", "CH*": "C to 1 Ni and 2 Si", "NH2*": "N to 2 Si"}, "along_the_path": {"before": {"eV_against_the_top_on_the_structures_mesh": -0.71, "parting_C1–N3_Å": 1.52, "bonded": "C to 1 Ni and 2 Si; N to 1 Si"}, "top": {"eV_against_the_top_on_the_structures_mesh": 0.0, "parting_C1–N3_Å": 2.22, "bonded": "C to 1 Ni and 1 Si; N to 1 Si"}, "after": {"eV_against_the_top_on_the_structures_mesh": -0.67, "parting_C1–N3_Å": 3.32, "bonded": "C to 1 Ni and 2 Si; N to 1 Si"}}, "at_the_top": {"bonds_to_the_slab_Å": {"C1–Si(s)": [1.91], "C1–Ni(s)": [1.92], "N3–Si(s)": [1.78]}, "own_bonds_Å": {"C1–H2": 1.1, "N3–H4": 1.02, "N3–H5": 1.02}, "bader_charge_e": -1.4, "bader_charges_e": {"C1": -0.88, "H2": 0.07, "N3": -1.35, "H4": 0.39, "H5": 0.38}, "work_function_eV": {"clean": 5.01, "with_it": 4.42}, "d_band_centre_of_the_bonded_atoms_when_clean_eV": -1.77, "largest_move_of_a_slab_atom_Å": 0.19, "wavenumbers_cm-1": "289i 181 199 413 472 549 578 591 757 776 854 1483 2984 3328 3478", "structure_Å": "C1 0.00 0.00 1.01; H2 0.14 0.23 2.08; N3 -0.52 -2.07 1.64; H4 0.03 -2.09 2.50; H5 -1.49 -2.36 1.77; Si(s) -1.57 0.51 0.05; Ni(s) 1.59 -0.36 0.00; Si(s) 0.32 -2.22 0.08"}}, "run_times": ["a search for a fragment's poses with the learned potential PET-MAD (85 atoms): 243 s on 16 vCPUs (Intel Xeon).", "a search for a step's saddles with the learned potential PET-MAD (85 atoms): 942 s on 16 vCPUs (Intel Xeon).", "rev-vdW-DF2 search for a saddle and its ends in our DFT code, with the learned potential PET-MAD choosing the steps, 2 runs (85 atoms): 481 to 708 s each on 16 vCPUs (AMD EPYC, Intel Xeon).", "rev-vdW-DF2 relaxation of a slab in our DFT code (80 atoms): 40 s on 16 vCPUs (Intel Xeon).", "rev-vdW-DF2 single point on a slab in our DFT code, with a search for lower electronic states, 3 runs (80 to 85 atoms): 25 to 359 s each on 16 vCPUs (AMD EPYC, Intel Xeon).", "r²SCAN+rVV10 single point on a slab in our DFT code, with a search for lower electronic states, 2 runs (80 to 85 atoms): 143 to 243 s each on 16 vCPUs (AMD EPYC, Intel Xeon).", "optB88-vdW single point on a slab in our DFT code, with a search for lower electronic states, 2 runs (80 to 85 atoms): 48 to 93 s each on 16 vCPUs (Intel Xeon).", "RPBE single point on a slab in our DFT code, with a search for lower electronic states, 2 runs (80 to 85 atoms): 28 to 115 s each on 16 vCPUs (AMD EPYC, Intel Xeon).", "searches for saddles and their ends with a learned potential, and not DFT (85 atoms): 28 s on one shared H100.", "rev-vdW-DF2 force constants of an adsorbate by finite differences in our DFT code (85 atoms): 828 s on 16 vCPUs (Intel Xeon)."]}